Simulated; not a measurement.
{"title": "On α-AlF₃(01-12) with one added AlF₃ unit, one Al atom takes 1 PMe₃", "sort": "ligand addition", "process": "A model of a step in thermal atomic layer etching. Materials and reagents are varied systematically, so this pair needn't be a known or workable etch.", "surface": "α-AlF₃(01-12) with one added AlF₃ unit. The reacting atom is the added Al. It starts with 5 F as neighbours, of which 1 F is terminal.", "notation": "Each energy is that of its equation's right side less the left, so it's negative where energy is released. What isn't in square brackets is a gas. PMe₃ is trimethylphosphine.", "series": [{"series": "On fluorides and fluorinated surfaces, a metal atom takes 1 PMe₃", "what_changes": "the surface", "here": "α-AlF₃(01-12) with one added AlF₃ unit"}, {"series": "On surfaces of AlF₃, a metal atom takes 1 PMe₃", "what_changes": "the face or the site", "here": "α-AlF₃(01-12) with one added AlF₃ unit"}, {"series": "On α-AlF₃(01-12) with one added AlF₃ unit, one Al atom takes 1 of a neutral base", "what_changes": "the ligand", "here": "PMe₃"}, {"series": "On α-AlF₃(01-12) with one added AlF₃ unit, one Al atom takes one PMe₃ after another", "what_changes": "their number", "here": 1}], "method": {"slab": "The slab was cut from the crystal, at r²SCAN+rVV10's lattice, as a stoichiometric and nonpolar one whose ending the learned potential PET-MAD chose. Both its sides were relaxed in r²SCAN+rVV10 before its lowest atoms were held. One formula unit was then put on top, in the lowest place that the potential found, as a model of a rough surface. For this record DFT relaxed all but the 56 held atoms of the slab's 196 (Al₄₉F₁₄₇), in a periodic cell of 13.87 by 13.87 Å at 88° (1.92 nm²) that is 32.5 Å high.", "dft": "Plane-wave PAW DFT in our DFT code, with a cutoff of 570 eV (around which the plane waves fade out), the Γ point alone, Gaussian smearing of 0.02 eV and a dipole correction. Each gas is one molecule in a box, at the same cutoff. Structures were converged on r²SCAN+rVV10's own forces, to 0.03 eV/Å unless a doubt says otherwise, by our optimiser, in which a learned potential only chooses the next point. Each energy is then a single point with a search for lower electronic states, magnetic ones included. The values in HSE06-D3(BJ), rev-vdW-DF2, RPBE and ωB97M-V are such single points on r²SCAN+rVV10's structures, and not those methods' own minima or saddles. RPBE has no dispersion term, so can put a state that dispersion binds, as it does a large adsorbed molecule, far too high.", "search": "Each changed surface was searched with the potential PET-MAD-S 1.6, learned from r²SCAN without spin, with D3(BJ) added, in 192 to 480 relaxations from random starts, short hot dynamics, ligands placed anew and hops of anions. Only forms in which every ligand is whole and bonded to the reacting atom, and no other metal atom has moved by over 1.6 Å, were counted. Those counts include a deeper search, from new starts and with more moves of anions, for the surface without its Al atom and 3 F. The vacancy was also searched without the limit on moves, which gained 0.1 eV at most. More starts were then made from these states' forms and their relatives' (with other ligands, or more or fewer, on this slab or a like one), and most were first relaxed and ranked with a second learned potential. Such a start led DFT to the given form of [the surface with 1 PMe₃ on its Al atom]. This record's counts and times leave out that ranking, and the starts that weren't kept. Molecules' shapes and spins were searched with the learned potential OrbMol-v2. DFT relaxed the lowest one or few of each, and its own lowest is given. A lower form may exist.", "crystal": "The bulk crystal is AlF₃ in the space group R-3c, relaxed in r²SCAN+rVV10, with a 5×5×5 mesh of k-points."}, "known_errors": ["This sort of step hasn't been checked against measurements on surfaces.", "A search with twice the effort and another seed led DFT to a form of one of the changed surfaces over 0.1 eV lower in 11 of 46 repeated cases (by up to 1.33 eV). Those repeats were made without any deeper search. On halides, slabs with 1.5 to 2.1 times the atoms changed 12 cases' energies by 0.076 eV on average (2.1% of their mean size), and by at most 0.22. VASP, on the same structures and where it found the same total moments, changed 26 cases' energies by 0.035 eV on average (1.3% of their mean size), and by at most 0.18. A finer k-mesh changed 24 cases' energies by 0.007 eV on average (0.2% of their mean size), and by at most 0.08.", "With two or more ligands on the atom, one search alone can miss a far lower form. ", "Molecules and crystals passed our check of the changes between like cases, against measured or tabulated enthalpies, which include the vibrations that these energies lack. r²SCAN+rVV10's mean errors, with their shares of the enthalpies' mean size, were 0.17 eV (5%) for 19 sublimations of halides, 0.10 eV (9%) for 13 gaseous dimers and adducts, 0.31 eV (33%) for 9 gas reactions that each exchange two to four F for Cl (half of it from InF₃ alone) and 0.33 eV (35%) for 4 reactions that form gaseous acetylacetonates. In the first two groups its values mostly lie above the enthalpies. On r²SCAN+rVV10's structures the four shares were 4, 8, 50 and 52% in HSE06-D3(BJ); 11, 10, 39 and 46% in rev-vdW-DF2; 43, 42, 41 and 53% in RPBE; 4, 5, 35 and 24% in ωB97M-V.", "Energies are electronic ones, extrapolated to no smearing, with no zero-point, thermal or entropy terms and no spin–orbit coupling. They hold for this slab and coverage, and the slab's size wasn't varied for this case.", "These are differences between minima. No barrier was calculated, nor any decomposition of the ligands, and each gas is the one written molecule, though some would condense or form larger ones."], "values": [{"quantity": "energy to take up the last ligand", "definition": "[the starting surface] + PMe₃ → [the surface with 1 PMe₃ on its Al atom]", "eV": {"r²SCAN+rVV10": -1.11, "HSE06-D3(BJ)": -1.17, "rev-vdW-DF2": -1.1, "RPBE": -0.68, "ωB97M-V": -1.02}, "agreement": "The 4 methods with dispersion agree on the sign, and span 0.15 eV, or 14% of r²SCAN+rVV10's value. RPBE, without dispersion, has the same sign as r²SCAN+rVV10."}, {"quantity": "energy for the atom to leave with its ligands", "definition": "[the surface with 1 PMe₃ on its Al atom] → [the surface without its Al atom and 3 F] + AlF₃(PMe₃)", "eV": {"r²SCAN+rVV10": 2.94, "HSE06-D3(BJ)": 2.7, "rev-vdW-DF2": 2.45, "RPBE": 1.19, "ωB97M-V": 2.81}, "agreement": "The 4 methods with dispersion agree on the sign, and span 0.49 eV, or 17% of r²SCAN+rVV10's value. RPBE, without dispersion, has the same sign as r²SCAN+rVV10."}, {"quantity": "energy for the atom to leave as its plain halide", "definition": "[the starting surface] → [the surface without its Al atom and 3 F] + AlF₃", "eV": {"r²SCAN+rVV10": 3.51, "HSE06-D3(BJ)": 3.19, "rev-vdW-DF2": 2.85, "RPBE": 1.82, "ωB97M-V": 3.32}, "agreement": "The 4 methods with dispersion agree on the sign, and span 0.66 eV, or 19% of r²SCAN+rVV10's value. RPBE, without dispersion, has the same sign as r²SCAN+rVV10."}, {"quantity": "energy of the whole removal from this site", "definition": "[the starting surface] + PMe₃ → [the surface without its Al atom and 3 F] + AlF₃(PMe₃)", "eV": {"r²SCAN+rVV10": 1.83, "HSE06-D3(BJ)": 1.52, "rev-vdW-DF2": 1.35, "RPBE": 0.5, "ωB97M-V": 1.79}, "agreement": "The 4 methods with dispersion agree on the sign, and span 0.48 eV, or 26% of r²SCAN+rVV10's value. RPBE, without dispersion, has the same sign as r²SCAN+rVV10."}, {"quantity": "energy of the whole removal from the bulk crystal", "definition": "[one Al atom's share of the bulk crystal] + PMe₃ → AlF₃(PMe₃)", "eV": {"r²SCAN+rVV10": 1.75, "HSE06-D3(BJ)": 1.47, "rev-vdW-DF2": 1.33, "RPBE": 0.5, "ωB97M-V": 1.72}, "agreement": "The 4 methods with dispersion agree on the sign, and span 0.42 eV, or 24% of r²SCAN+rVV10's value. RPBE, without dispersion, has the same sign as r²SCAN+rVV10."}], "notes": ["In the search for the surface with 1 PMe₃ on its Al atom, the learned potential met a form 0.99 eV below the given one, in which a ligand was no longer bonded to the reacting atom, and which DFT didn't calculate. That form was passed over, so the state may be metastable."], "states": {"about": "All of these are r²SCAN+rVV10's, unless a key names another method. An atom's number is its place in the cell, and a bonded neighbour is any atom within about 1.3 times the sum of the covalent radii. A slab's gap and edges are those of the whole thin slab at its k-points, surface states and underside included, so they aren't the material's own. Where a molecule has no bound empty level, its LUMO is a state of its box. The dipole is the whole cell's, and is positive where its positive end is on top. Numbers differ from state to state. Positions are those of the reacting atom, its ligands and their bonded neighbours, or of the atoms around a vacancy, with the vacuum along +z.", "each": [{"state": "the starting surface", "formula": "Al₄₉F₁₄₇", "bonded_neighbours_Å": {"Al193": "F195 1.63, F181 1.83, F196 1.84, F194 1.84, F183 1.85"}, "bonds_that_tie_it_to_the_surface_Å": {"Al193": [1.83, 1.84, 1.84, 1.85]}, "bader_charges_e": {"Al193": 2.64}, "gap_eV": {"r²SCAN+rVV10": 6.67, "HSE06-D3(BJ)": 8.11}, "band_edges_from_the_vacuum_eV": {"r²SCAN+rVV10": {"highest_filled": -9.94, "lowest_empty": -3.27}, "HSE06-D3(BJ)": {"highest_filled": -11.13, "lowest_empty": -3.02}}, "dipole_e_Å": 0.18, "positions_Å": "F181 3.50 0.83 16.38; F183 1.04 3.36 16.57; Al193 2.30 2.06 16.99; F194 1.07 0.82 16.41; F195 2.34 2.02 18.61; F196 3.59 3.25 16.41"}, {"state": "the surface with 1 PMe₃ on its Al atom", "formula": "Al₄₉PC₃H₉F₁₄₇", "other_starts_relaxed_by_dft_lie_higher_by_eV": [0.12, 0.18, 0.24, 0.24], "bonded_neighbours_Å": {"Al193": "F195 1.64, F196 1.72, F181 1.73, P197 2.38"}, "bonds_that_tie_it_to_the_surface_Å": {"Al193": [1.72, 1.73]}, "ligands'_bonds_to_metal_atoms_Å": ["PMe₃: P197–Al193 2.38"], "rise_from_its_starting_place_Å": 0.56, "bader_charges_e": {"Al193": 2.54, "P197": 1.5, "sum over the ligands": 0.18}, "gap_eV": {"r²SCAN+rVV10": 6.54, "HSE06-D3(BJ)": 7.74}, "band_edges_from_the_vacuum_eV": {"r²SCAN+rVV10": {"highest_filled": -8.17, "lowest_empty": -1.62}, "HSE06-D3(BJ)": {"highest_filled": -9.13, "lowest_empty": -1.38}}, "dipole_e_Å": 1.97, "positions_Å": "F181 3.68 0.86 16.45; Al193 3.95 2.16 17.55; F195 5.18 1.80 18.57; F196 4.34 3.44 16.47; P197 2.12 2.69 18.96; C198 1.97 4.49 19.14; C199 0.48 2.01 18.65; C200 2.64 2.06 20.58; H201 1.57 4.89 18.20; H202 2.94 4.93 19.35; H203 1.28 4.72 19.95; H204 -0.15 2.23 19.52; H205 0.07 2.49 17.77; H206 0.54 0.94 18.47; H207 1.92 2.36 21.34; H208 3.63 2.46 20.84; H209 2.70 0.97 20.55"}, {"state": "PMe₃", "formula": "PC₃H₉", "bader_charges_e": {"P1": 1.6}}, {"state": "the surface without its Al atom and 3 F", "formula": "Al₄₈F₁₄₄", "bonded_neighbours_Å": {"F180": "Al35 1.66", "F192": "Al45 1.66", "Al45": "F192 1.66, F173 1.84, F169 1.84, F182 1.85, F174 1.86, F168 1.90", "Al34": "F150 1.73, F173 1.76, F149 1.76, F148 1.76, F152 1.76", "Al47": "F146 1.73, F65 1.75, F169 1.76, F145 1.76, F175 1.76", "F182": "Al16 1.76, Al45 1.85", "Al16": "F101 1.73, F102 1.75, F100 1.76, F182 1.76, F103 1.76"}, "gap_eV": {"r²SCAN+rVV10": 6.76, "HSE06-D3(BJ)": 8.2}, "dipole_e_Å": 0.0, "positions_Å": "Al16 -2.95 3.88 14.53; Al34 3.98 3.88 14.53; Al45 0.55 3.86 14.92; Al47 0.38 0.41 14.53; F180 3.59 0.81 16.50; F182 -1.21 4.09 14.41; F192 0.24 4.27 16.49"}, {"state": "AlF₃(PMe₃)", "formula": "AlPC₃H₉F₃", "bonded_neighbours_Å": {"Al1": "F3 1.66, F4 1.66, F2 1.66, P5 2.42"}, "bader_charges_e": {"Al1": 2.56, "F2": -0.89, "F3": -0.89, "F4": -0.89, "P5": 1.58}, "homo_lumo_gap_eV": {"r²SCAN+rVV10": 7.04, "HSE06-D3(BJ)": 7.3}, "positions_Å": "Al1 8.47 10.64 9.59; F2 6.98 10.59 10.33; F3 8.64 11.78 8.39; F4 9.78 10.44 10.59; P5 8.47 8.58 8.34; C6 7.20 8.53 7.04; C7 8.15 7.12 9.37; C8 10.03 8.24 7.49; H9 6.22 8.66 7.50; H10 7.23 7.59 6.49; H11 7.36 9.36 6.35; H12 8.15 6.21 8.77; H13 7.19 7.23 9.86; H14 8.92 7.05 10.13; H15 10.84 8.20 8.22; H16 9.99 7.30 6.94; H17 10.25 9.06 6.80"}, {"state": "AlF₃", "formula": "AlF₃", "bonded_neighbours_Å": {"Al1": "F4 1.63, F3 1.63, F2 1.63"}, "bader_charges_e": {"Al1": 2.6, "F4": -0.87}}]}, "run_times": ["r²SCAN+rVV10 relaxation in our DFT code, with the learned potential PET-MAD choosing the steps, 8 runs (192 to 209 atoms): 95 to 500 s each on 16 vCPUs (AMD EPYC, AMD EPYC 9755, Intel Xeon).", "r²SCAN+rVV10 single point in our DFT code, with a search for lower electronic states, 8 runs (192 to 209 atoms): 101 to 256 s each on 16 vCPUs (AMD EPYC, AMD EPYC 9755, Intel Xeon).", "search for low forms with the learned potential PET-MAD and D3(BJ), 5 runs (192 to 209 atoms): 4,066 to 7,269 s each on 16 vCPUs (AMD EPYC).", "search for low forms with the learned potential PET-MAD and D3(BJ) (196 atoms): 4,768 s on 32 vCPUs (AMD EPYC).", "rev-vdW-DF2 single point in our DFT code, with a search for lower electronic states, 4 runs (192 to 209 atoms): 75 to 196 s each on 16 vCPUs (AMD EPYC, AMD EPYC 9755).", "RPBE single point in our DFT code, with a search for lower electronic states, 4 runs (192 to 209 atoms): 63 to 157 s each on 16 vCPUs (AMD EPYC, AMD EPYC 9755, Intel Xeon).", "HSE06-D3(BJ) single point in our DFT code, with a search for lower electronic states (196 atoms): 17 s on one H200.", "ωB97M-V single point in our DFT code, with a search for lower electronic states (196 atoms): 52 s on one H200.", "HSE06-D3(BJ) single point in our DFT code, with a search for lower electronic states (209 atoms): 24 s on one H100.", "ωB97M-V single point in our DFT code, with a search for lower electronic states (209 atoms): 62 s on one H100.", "search for a molecule's low forms with the learned potential OrbMol-v2, 3 runs (4 to 17 atoms): 17 to 47 s each on 8 vCPUs (AMD EPYC).", "r²SCAN+rVV10 relaxation of a molecule in our DFT code, with the learned potential OrbMol-v2 choosing the steps, 3 runs (4 to 17 atoms): 13 to 58 s each on 16 vCPUs (AMD EPYC).", "r²SCAN+rVV10 single point of a molecule in our DFT code, with a search for lower electronic states, 3 runs (4 to 17 atoms): 29 to 59 s each on 8 vCPUs (AMD EPYC).", "rev-vdW-DF2 single point of a molecule in our DFT code, with a search for lower electronic states, 3 runs (4 to 17 atoms): 18 to 78 s each on 8 vCPUs (AMD EPYC).", "RPBE single point of a molecule in our DFT code, with a search for lower electronic states, 3 runs (4 to 17 atoms): 10 to 36 s each on 8 vCPUs (AMD EPYC).", "HSE06-D3(BJ) single point of a molecule in our DFT code, with a search for lower electronic states, 2 runs (4 to 13 atoms): 20 to 32 s each on 8 vCPUs (AMD EPYC).", "ωB97M-V single point of a molecule in our DFT code, with a search for lower electronic states, 2 runs (4 to 13 atoms): 63 to 83 s each on 8 vCPUs (AMD EPYC).", "HSE06-D3(BJ) single point in our DFT code, with a search for lower electronic states, 2 runs (192 atoms): 418 to 428 s each on 16 vCPUs (AMD EPYC).", "ωB97M-V single point in our DFT code, with a search for lower electronic states, 2 runs (192 atoms): 1,727 to 2,219 s each on 16 vCPUs (AMD EPYC).", "HSE06-D3(BJ) single point of a molecule in our DFT code, with a search for lower electronic states (17 atoms): 13 s on one H200.", "ωB97M-V single point of a molecule in our DFT code, with a search for lower electronic states (17 atoms): 24 s on one H200.", "r²SCAN+rVV10 single point of the bulk crystal in our DFT code, with a search for lower electronic states (8 atoms): 4 s on 16 vCPUs (AMD EPYC).", "rev-vdW-DF2 single point of the bulk crystal in our DFT code, with a search for lower electronic states (8 atoms): 4 s on 16 vCPUs (AMD EPYC).", "RPBE single point of the bulk crystal in our DFT code, with a search for lower electronic states (8 atoms): 3 s on 16 vCPUs (AMD EPYC).", "HSE06-D3(BJ) single point of the bulk crystal in our DFT code, with a search for lower electronic states (8 atoms): 42 s on 16 vCPUs (AMD EPYC).", "ωB97M-V single point of the bulk crystal in our DFT code, with a search for lower electronic states (8 atoms): 23 s on one H200."]}